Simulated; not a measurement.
{"formula": "Al4Sb3As", "space_group": "P-43m", "property": "a dopant's or impurity's charge states, levels and formation energy", "of": {"defect": "Cl on As's site"}, "series": ["Guests on As's site in Al4Sb3As (P-43m)", "Cl on As's site in different crystals"], "results": {"r²SCAN+rVV10": {"method": {"name": "r²SCAN+rVV10 supercell at one k-point, searched from several starting structures in PBEsol, corrected for its size, and set against HSE06's band edges, with the energies of the states that are stable or nearly so from a larger supercell of 96 atoms at four k-points", "program": "VASP 6.6.1 for the supercells and the alignment of the band edges, and our DFT code for the host's permittivities, gap in HSE06 and competing phases, with our own scripts for the search, the relaxations and the size correction", "known_error": "As it's run here, against 16 measured levels of s and p elements on a site (12 in Si or Ge), this method was 0.09 eV off on average, or 7% of the gap (34% at worst), where guessing mid-gap is 31% off. That passed our mark. It gave no value for 2 more. The tests of the method as it's run here weren't blind: the calculation, and our rules for which values count, were refined after results on those cases had been seen, though nothing was fitted to them. Formation energies were checked only for 8 interstitial 3d metals in Si, and were 0.43 eV (16%) from measured ones on average, and mostly too low.", "formation_energies": "They are VASP's, all lowered by 0.10 eV, which is our DFT code's difference from it on single points at a charge of +2, each with its own elements. That is because VASP's PAW files here are lighter."}, "values": {"host_band_gap_in_HSE06_eV": 1.42, "stable_charges": [2, 0], "transition_levels": [{"charges": "+2/0", "above_valence_band_eV": 0.83, "below_conduction_band_eV": 0.59}], "formation_energy_with_fermi_level_at_valence_band_top_eV": {"+1": 1.82, "0": 2.51, "-1": 4.33, "-2": 5.98}, "formation_energy_with_fermi_level_in_mid_gap_eV": 2.26, "growth_for_these_energies": {"favours_the_defect": "most", "chemical_potentials_from_elements_at_0_K_eV": {"Cl": -2.47, "As": -1.22}, "in_equilibrium_with": ["the phases into which the crystal would decompose, in its place", "elemental Al", "solid AlAs from the Materials Project", "solid AlCl₃ from the Materials Project"]}}, "bader_charges": {"method": "Bader's partition of r²SCAN+rVV10's density in our DFT code, on VASP's structures and spins, in units of e. They are usually much smaller than formal charges.", "by_the_cell's_charge": {"+2": {"guest": -0.91, "atom_that_it_replaces": -2.03, "nearest_neighbours": [{"element": "Al", "count": 2, "mean_charge": 1.95, "in_the_perfect_crystal": 1.91}]}, "0": {"guest": -0.95, "atom_that_it_replaces": -2.03, "nearest_neighbours": [{"element": "Al", "count": 2, "mean_charge": 1.94, "in_the_perfect_crystal": 1.91}]}}}, "second_code": {"method": "Our DFT code repeated the stable states in r²SCAN+rVV10 as single points on VASP's structures and spins, with its own PAW files and its own energies of the elements. It then searched each for a lower electronic state, with the spin free and the atoms held. The structures, the band edges, any change in a larger supercell and any hydrogen-like estimate are taken from the first calculation, so those aren't checked.", "levels_above_valence_band": {"(+2/0)": {"VASP_eV": 0.83, "difference_as_percent_of_the_gap": 2.4}}, "formation_energy_from_the_elements_in_mid_gap": {"VASP_eV": 1.11, "dft_eV": 1.01, "difference_as_percent": -8.9}, "search_by_charge": {"+2": "It found no state more than 0.05 eV lower.", "0": "It found no state more than 0.05 eV lower."}}, "g0w0": {"method": "Our DFT code ran G₀W₀ from r²SCAN, without spin–orbit coupling, on the host's own cell, with a k-mesh of 4×4×4, and on the defect's closed shells, with the supercell's 48 sites and one k-point. A closed shell's quasiparticle gives the level with the atoms held, and our own code corrects that for the cell's size, taking its charge as a point. VASP's energy of the relaxation that follows is added where an electron leaves, and subtracted where one arrives. A level that takes several electrons at once is the mean of its steps. These levels weren't converged in the cell's size or checked against measurements, and a d or f level can depend strongly on the functional from which G₀W₀ starts.", "host's_gap_eV": 1.66, "levels": {"(+2/0)": {"r²SCAN+rVV10's_level_as_percent_of_HSE06's_gap": 58, "G₀W₀'s_level_above_its_valence_band_eV": 0.89, "as_percent_of_its_gap": 54, "steps": [{"from_charge": 2, "to_charge": 1, "G₀W₀'s_level_with_the_atoms_held_eV": 1.26, "r²SCAN+rVV10's_relaxation_energy_eV": 0.09, "change_in_a_larger_supercell_eV": -0.03}, {"from_charge": 0, "to_charge": 1, "G₀W₀'s_level_with_the_atoms_held_eV": -0.24, "r²SCAN+rVV10's_relaxation_energy_eV": 0.8, "change_in_a_larger_supercell_eV": 0.07}]}}}}, "HSE06": {"method": {"name": "HSE06 supercell at one k-point, with the atoms relaxed from where r²SCAN+rVV10 left them after a search in PBEsol, and corrected for its size, with r²SCAN+rVV10's changes of energy in a larger supercell of 96 atoms at four k-points", "program": "Our DFT code, after the semilocal runs in VASP 6.6.1, with our own scripts for the search, the relaxations and the size correction", "known_error": "As it's run here, against 18 measured levels of s and p elements on a site (13 in Si or Ge), this method was 0.08 eV off on average, or 9% of the gap (36% at worst), and mostly too high, where guessing mid-gap is 32% off. That passed our mark. The tests of the method as it's run here weren't blind: the calculation, and our rules for which values count, were refined after results on those cases had been seen, though nothing was fitted to them."}, "values": {"host_band_gap_eV": 1.42, "stable_charges": [2, 0], "transition_levels": [{"charges": "+2/0", "above_valence_band_eV": 0.85, "below_conduction_band_eV": 0.58}]}}, "DD-RSH-CAM": {"method": {"name": "DD-RSH-CAM supercell at one k-point, with the atoms relaxed from where r²SCAN+rVV10 left them after a search in PBEsol, and corrected for its size, with r²SCAN+rVV10's changes of energy in a larger supercell of 96 atoms at four k-points", "program": "Our DFT code, after the semilocal runs in VASP 6.6.1, with our own scripts for the search, the relaxations and the size correction", "known_error": "As it's run here, against 16 measured levels of s and p elements on a site (13 in Si or Ge), this method was 0.10 eV off on average, or 10% of the gap (42% at worst), and mostly too high, where guessing mid-gap is 31% off. That passed our mark. It gave no value for 2 more. The tests of the method as it's run here weren't blind: the calculation, and our rules for which values count, were refined after results on those cases had been seen, though nothing was fitted to them."}, "values": {"host_band_gap_eV": 1.47, "stable_charges": [2, 0], "transition_levels": [{"charges": "+2/0", "below_conduction_band_eV": 0.63}]}}}, "formation_energy_from_the_elements_in_mid_gap": {"about": "The guest comes from its element at 0 K, and any atom that it replaces returns to its own, so no compound limits their chemical potentials. The Fermi level is in the middle of HSE06's gap, and each method has its own lowest charge there. The elements have r²SCAN's structures and magnetic orders in each method, but for weak moments and moves worth under 0.05 eV, and any change that r²SCAN found in a larger supercell is added in each. Unless it's noted otherwise, the r²SCAN and rev-vdW-DF2 values are VASP's, shifted by our DFT code's difference from it on single points in r²SCAN. The HSE06 value comes from the same code and supercells as its levels, with no dispersion forces. The rev-vdW-DF2 value comes from single points in VASP on r²SCAN's structures and spins, at each charge within 0.5 eV of the lowest in r²SCAN. HSE06's and rev-vdW-DF2's formation energies haven't been checked against measurements. The charge in mid-gap is +2 in r²SCAN+rVV10, +2 in HSE06, 0 in rev-vdW-DF2.", "r²SCAN+rVV10": {"program": "VASP, shifted towards our DFT code", "charge": 2, "energy_eV": 1.01}, "HSE06": {"program": "our DFT code", "charge": 2, "energy_eV": 1.3, "by_charge_with_fermi_level_at_valence_band_top_eV": {"+2": -0.12, "0": 1.57}}, "rev-vdW-DF2": {"program": "VASP, shifted towards our DFT code", "charge": 0}}, "explaining_quantities": {"about": "These are for the first supercell, and the charges that came out stable, except those whose energy is only an estimate. Each functional relaxes from the last one's structure, and stops once it's predicted to gain under 8 meV more (16 in r²SCAN, after its first step), so distances may be a few hundredths of an Å off its own minimum, or still the last one's. One k-point can split bonds that should be equal, by as much as 6% for a soft centre in a narrow gap, and so a splitting of that size doesn't show a real distortion. A guest's move off its site may be false too. Orbitals are Kohn–Sham ones at the supercell's one k-point, which misses the band edges, and count from that functional's own valence-band top with no correction for the cell's charge, so they aren't transition levels. The nearest atoms needn't all be bonded.", "host_band_edges_on_r²SCAN+rVV10's_structure_with_the_mean_potentials_aligned": {"r²SCAN+rVV10": {"valence_band_top_eV": 0.0, "conduction_band_bottom_eV": 1.13}, "HSE06": {"valence_band_top_eV": -0.26, "conduction_band_bottom_eV": 1.17}}, "host_static_permittivity_in_r²SCAN_principal_values": [11.3, 11.3, 11.3], "r²SCAN+rVV10": {"moments_and_shares": "within VASP's atomic spheres", "nearest_atoms_of_the_replaced_atom_Å": {"Al": [2.51, 2.51, 2.51, 2.51]}, "by_charge": {"+2": {"nearest_atoms_Å": {"Al": [2.43, 2.44, 3.39, 3.51]}, "guest_off_its_site_Å": 0.41, "largest_move_of_a_host_atom_Å": 0.73, "the_cell's_moment_μB": 0, "highest_filled_orbital": {"eV": -0.64, "percent_on_the_guest": 1}, "lowest_empty_orbital": {"eV": 1.19, "percent_on_the_guest": 6}}, "0": {"nearest_atoms_Å": {"Al": [2.38, 2.4, 3.12, 3.23]}, "guest_off_its_site_Å": 1.14, "largest_move_of_a_host_atom_Å": 0.69, "the_cell's_moment_μB": 0, "highest_filled_orbital": {"eV": -0.3, "percent_on_the_guest": 8}, "lowest_empty_orbital": {"eV": 1.42, "percent_on_the_guest": 2}}}}, "HSE06": {"moments_and_shares": "Hirshfeld's and Voronoi's, in our DFT code", "nearest_atoms_of_the_replaced_atom_Å": {"Al": [2.51, 2.51, 2.51, 2.51]}, "by_charge": {"+2": {"no_atom_moved_in_this_functional": true, "nearest_atoms_Å": {"Al": [2.43, 2.45, 3.4, 3.52]}, "guest_off_its_site_Å": 0.41, "largest_move_of_a_host_atom_Å": 0.73, "the_cell's_moment_μB": 0, "highest_filled_orbital": {"eV": -0.68, "percent_on_the_guest": 0}, "lowest_empty_orbital": {"eV": 1.55, "percent_on_the_guest": 6}}, "0": {"no_atom_moved_in_this_functional": true, "nearest_atoms_Å": {"Al": [2.39, 2.41, 3.13, 3.24]}, "guest_off_its_site_Å": 1.14, "largest_move_of_a_host_atom_Å": 0.69, "the_cell's_moment_μB": 0, "highest_filled_orbital": {"eV": -0.3, "percent_on_the_guest": 5}, "lowest_empty_orbital": {"eV": 1.75, "percent_on_the_guest": 2}}}}, "DD-RSH-CAM": {"moments_and_shares": "Hirshfeld's and Voronoi's, in our DFT code", "nearest_atoms_of_the_replaced_atom_Å": {"Al": [2.51, 2.51, 2.51, 2.51]}, "by_charge": {"+2": {"no_atom_moved_in_this_functional": true, "nearest_atoms_Å": {"Al": [2.43, 2.44, 3.4, 3.52]}, "guest_off_its_site_Å": 0.41, "largest_move_of_a_host_atom_Å": 0.73, "the_cell's_moment_μB": 0, "highest_filled_orbital": {"eV": -0.68, "percent_on_the_guest": 0}, "lowest_empty_orbital": {"eV": 1.6, "percent_on_the_guest": 6}}, "0": {"nearest_atoms_Å": {"Al": [2.38, 2.4, 3.14, 3.22]}, "guest_off_its_site_Å": 1.13, "largest_move_of_a_host_atom_Å": 0.69, "the_cell's_moment_μB": 0, "highest_filled_orbital": {"eV": -0.32, "percent_on_the_guest": 4}, "lowest_empty_orbital": {"eV": 1.79, "percent_on_the_guest": 2}}}}}, "structure": {"host": {"relaxed_in": "r²SCAN+rVV10", "relaxed_by": "our DFT code", "cell": {"a": 6.035}, "sites": [["Al", "4e", 0.2401, 0.2401, 0.2401], ["Sb", "3c", 0, 0.5, 0.5], ["As", "1a", 0, 0, 0]], "starting_structure": "an ordered model of a disordered alloy, made by putting other elements into a structure from the Materials Project or the Crystallography Open Database and relaxing it with the learned potential PET-OMat"}, "defect_in_r²SCAN+rVV10": {"supercell_vectors_Å": [[-6.035, -6.035, 6.035], [-6.035, 6.035, 6.035], [-6.035, 0.0, -12.07]], "the_16_nearest_atoms_from_the_guest_by_charge_Å": {"+2": [["Al", 1.51, -1.47, -1.2], ["Al", -1.48, 1.52, -1.21], ["Al", -1.83, -1.79, 2.23], ["Al", 1.87, 1.9, 2.28], ["Sb", -0.02, -3.01, -2.65], ["Sb", -3.03, -0.01, -2.66], ["Sb", 3.06, 0.06, -2.64], ["Sb", 0.05, 3.07, -2.65], ["Sb", 2.99, -2.93, 0.43], ["Sb", -2.96, 3.0, 0.4], ["Sb", -3.05, -3.02, 0.32], ["Sb", 3.09, 3.1, 0.35], ["Sb", 0.07, -3.02, 3.48], ["Sb", -3.06, 0.1, 3.48], ["Sb", 3.09, -0.02, 3.5], ["Al", 1.45, 1.46, -4.21]], "0": [["Al", -1.55, -0.76, 1.65], ["Al", 1.66, -0.76, -1.56], ["Al", -0.94, 2.82, -0.94], ["Al", 1.08, 2.85, 1.08], ["Sb", -3.08, -2.08, 0.02], ["Sb", 0.01, -2.06, -3.1], ["Sb", 0.1, -2.05, 3.19], ["Sb", 3.17, -2.07, 0.09], ["Sb", -2.7, 1.26, -2.69], ["Al", -1.4, -3.55, -1.41], ["Al", 1.51, -3.55, 1.52], ["Sb", 2.81, 1.26, 2.79], ["Sb", -2.81, 1.15, 2.97], ["Sb", 2.92, 1.15, -2.87], ["Al", -4.45, -0.31, -1.43], ["Al", -1.44, -0.29, -4.48]]}}}, "notes": {"on all the methods": ["Charges from +2 to −2 were calculated, in a supercell of 48 atoms whose images lie 10.5 Å apart. There, at one mean-value k-point, away from Γ, VASP relaxed 74 defect structures with PBEsol, and then, with r²SCAN+rVV10, the best at each charge that the defect held. A relaxation stops, often at its first step in the second functional, once it is predicted to gain under 4 meV more in the first or 8 meV in the second (16 after its first step), and that gain is counted. One that runs out of steps may have up to 50 meV left. The size correction (after Kumagai and Oba) uses a static permittivity of 11.3. Of the structures in PBEsol, 44 began from random distortions, at charges of +2, +1, 0, −1 and −2, and seven of these came to no usable end. Where PBEsol left other forms near the best there, the lowest few were relaxed in r²SCAN+rVV10 too. Last, six in PBEsol began from the best structure of a nearby charge. That stage, with its finds carried to nearby charges, lowered the first supercell's own state by 0.06 eV at +2 and 0.30 eV at −1. Since the first supercell's size can decide between close structures, one more of them, at a charge of 0, was relaxed in r²SCAN+rVV10 in a larger one too. No clearly lower state came of that.", "Only the nearest neighbours are listed, so longer bonds may be left out.", "Every value leaves out spin–orbit coupling, which in r²SCAN+rVV10 narrows the host's gap by 0.18 eV (16%).", "The host was relaxed with its symmetry kept. On a coarser k-mesh that both codes took, VASP's gap with the supercell's PAW files differs from our DFT code's in HSE06 by +0.018 eV (+1.3%), and in DD-RSH-CAM by +0.088 eV (+6.0%). The conduction-band bottom is set by our DFT code's gap, so depths below it from VASP's cells would change by as much against VASP's own.", "DD-RSH-CAM's share of exact exchange comes from the electronic permittivity in r²SCAN, and wasn't made self-consistent. Fitted to the screening in the random-phase approximation on r²SCAN's bands, its inverse range is 1.16 Å⁻¹.", "The search can still miss a lower structure. In 91 settled defects of a random sample, twelve further random starting structures at each charge that they held lowered the least energy at some Fermi level by over 0.1 eV in 11, in r²SCAN's first supercell. The median of those falls was 0.4 eV (17% of the gap), and the largest 1.9 eV. Counting unstable charges too, 27 of 424 states fell by over 0.1 eV. This record's values include no such further random structures.", "At a charge of +2 and −1, the stage with random starts replaced the search's earlier state, for a gain of under 0.5 eV. That earlier state didn't go on to any larger supercell or hybrid, where it could be the lower. ", "To scale any error here, 0.1 eV is 7% of this crystal's gap in HSE06. The tests and other runs of ours that the methods' notes cite mostly used earlier builds of the programs."], "on r²SCAN+rVV10": ["Aligned by the mean electrostatic potential, HSE06's valence-band top lies 0.26 eV below r²SCAN+rVV10's, and its conduction-band bottom 0.04 eV above r²SCAN+rVV10's, whose gap is 1.13 eV with the supercell's settings. Unless it is said below, a deep level stays put while those edges move, so its depth changes by that edge's shift.", "With r²SCAN+rVV10, VASP also relaxed the states that are stable or nearly so in a larger supercell, of 96 atoms whose images lie 14.8 Å apart, and corrected them likewise. That changed their energies by −0.07 eV at +2, −0.09 eV at +1, −0.02 eV at 0 and +0.18 eV at −1. In that cell they and the perfect crystal were last relaxed with four k-points in place of one, which by itself changed their energies by up to 0.08 eV, except that a state with a trapped or a widely spread carrier kept one, and takes that change from a state without it. The results include those changes, while the structures and the relaxation that follows a capture are the first cell's. Any other charge takes the change of the nearest one that was repeated. Counting from the valence-band top, the first cell alone gave (+2/0) at 0.81 eV.", "The level (+2/0) takes more than one electron at once (negative U), and there the charge +1 lies 0.15 eV higher. No negative state was found to be stable in the gap (though the crossing (0/−1) lies only 0.40 eV inside the conduction band).", "At a charge of +2, it has 2 Al at 2.43 Å, where As had 4 Al at 2.51 Å (of which 2 Al are now 3.39 to 3.51 Å away), and lies 0.4 Å off the site, and 2 Al atoms have moved 0.7 Å away from the defect's site. At a charge of 0, it has 2 Al at 2.39 Å, where As had 4 Al at 2.51 Å (of which 2 Al are now 3.12 to 3.23 Å away), and lies 1.1 Å off the site.", "At a charge of −2 it or the atoms near it can rearrange, but the best such structure that was found misses being stable by 0.63 eV where it comes nearest: it has 1 Al at 2.19 Å, where As had 4 Al at 2.51 Å (of which 3 Al are now 2.83 to 2.95 Å away), and lies 1.3 Å off the site, and 2 Al atoms have moved 0.8 to 1.1 Å off their sites.", "These energies put the crystal 26 meV per atom above its competing phases of other formulas, which is within the functional's error, so it is taken as level with them, which narrows the chemical potentials' range or fixes them.", "At a charge of +1 the defect can capture an electron from the conduction-band bottom, which frees 0.74 eV. Its luminescence isn't settled, since in one parabola the forces would account for under half of the relaxation within the cell (as where a bond forms or breaks, or more rarely where one k-point sets the two states' unlike orientations apart in energy). The atoms then move, by 12.4 amu^½ Å in mass-weighted distance. Any error in HSE06's gap passes into these energies. This capture is at the level (+1/0), 0.69 eV above the valence-band top and 0.74 eV below the conduction-band bottom. That isn't among the levels above, since the state at a charge of +1 misses being stable by 0.15 eV where it comes nearest. In that state, with one unpaired electron and 46% of the atoms' spin on one Al, it has 3 Al at 2.53 to 2.83 Å, where As had 4 Al at 2.51 Å (of which 1 Al is now 3.34 Å away), and lies 0.6 Å off the site.", "Cl₂ is taken as no richer than at 1000 K and 1 bar, and all else is at 0 K.", "At a charge of −1, where it isn't stable, the last carriers may be the band's own, which only so small a cell holds near the defect.", "The chemical potentials rest on energies at 0 K in r²SCAN+rVV10, by our DFT code, of the elements, the host and any competing phases, each relaxed within its symmetry and searched for lower magnetic states in small cells. Those phases were picked from lists of known and predicted crystals by earlier calculations and learned potentials' estimates, so one may have been missed. Unmeasured cells that seem to be only the host with a little of the guest weren't counted."], "on HSE06": ["Our DFT code then relaxed the perfect cell and five of the defect's structures in HSE06, on the same lattice but without dispersion forces. The perfect cell's atoms moved by up to 0.01 Å, which gained 0.00 eV, and the defect's structures were given the same moves beforehand. The valence-band top and the gap of 1.42 eV are HSE06's by our DFT code for the crystal's own cell, whose atoms were relaxed likewise, but on a k-mesh and with its symmetry kept. That hardly changed the gap.", "At each structure's end our DFT code searched for a lower electronic state, with the net spin free. The atoms were held in that search, so it can miss a state that is lower only once they have moved. For the states that count it found none more than 0.03 eV lower.", "With r²SCAN+rVV10, VASP also relaxed the states that are stable or nearly so in a larger supercell, of 96 atoms whose images lie 14.8 Å apart, and corrected them likewise. That changed their energies by −0.07 eV at +2, −0.09 eV at +1, −0.02 eV at 0 and +0.18 eV at −1. In that cell they and the perfect crystal were last relaxed with four k-points in place of one, which by itself changed their energies by up to 0.08 eV, except that a state with a trapped or a widely spread carrier kept one, and takes that change from a state without it. HSE06 wasn't run in that cell, and its energies at those charges are given the same changes. Any other charge takes the change of the nearest one that was repeated.", "As the Fermi level rises through the gap, the defect's charge goes from +2 to 0. (+2/0) lies 0.85 eV above the valence-band top and 0.58 eV below the conduction-band bottom. It takes more than one electron at once (negative U), and there the charge +1 lies 0.18 eV higher. No negative state was found to be stable in the gap (though the crossing (0/−1) lies only 0.37 eV inside the conduction band).", "Counting from the valence-band top, the study from r²SCAN+rVV10's energies, in the same gap, has (+2/0) at 0.83 eV.", "At a charge of +2, it has 2 Al at 2.44 Å, where As had 4 Al at 2.52 Å (of which 2 Al are now 3.40 to 3.52 Å away), and lies 0.4 Å off the site, and 2 Al atoms have moved 0.7 Å away from the defect's site. At a charge of 0, it has 2 Al at 2.40 Å, where As had 4 Al at 2.52 Å (of which 2 Al are now 3.13 to 3.24 Å away), and lies 1.1 Å off the site.", "At a charge of −2 it can rearrange, but the best such structure that was found misses being stable by 0.55 eV where it comes nearest: it has 1 Al at 2.19 Å, where As had 4 Al at 2.52 Å (of which 3 Al are now 2.83 to 2.97 Å away), and lies 1.3 Å off the site, and 2 Al atoms have moved 0.8 to 1.1 Å off their sites.", "The defect's own relaxation in HSE06 gained 0.00 eV at +2, 0.01 eV at +1, 0.00 eV at 0, 0.00 eV at −1 and 0.01 eV at −2.", "The following capture's numbers are only for information, and aren't settled, since one of its two states isn't counted as stable. At a charge of +1 the defect can capture an electron from the conduction-band bottom, which frees 0.76 eV. Its luminescence isn't settled, since in one parabola the forces would account for under half of the relaxation within the cell (as where a bond forms or breaks, or more rarely where one k-point sets the two states' unlike orientations apart in energy), so these numbers are only for information. The atoms then move, by 12.4 amu^½ Å in mass-weighted distance, and give 0.87 eV to phonons, which is more than that, so it gives off no light. The two states' parabolas cross 0.00 eV up, which is the classical barrier to capture without light. Any error in HSE06's gap passes into these energies. This capture is at the level (+1/0), 0.67 eV above the valence-band top and 0.76 eV below the conduction-band bottom. That isn't among the levels above, since the state at a charge of +1 misses being stable by 0.18 eV where it comes nearest. In that state, with one unpaired electron and 41% of the atoms' spin on one Al, it has 3 Al at 2.52 to 2.83 Å, where As had 4 Al at 2.52 Å (of which 1 Al is now 3.34 Å away), and lies 0.6 Å off the site."], "on DD-RSH-CAM": ["Our DFT code then relaxed the perfect cell and five of the defect's structures in DD-RSH-CAM, on the same lattice but without dispersion forces. The perfect cell's atoms hardly moved. The valence-band top and the gap of 1.47 eV are DD-RSH-CAM's by our DFT code for the crystal's own cell, whose atoms were relaxed likewise, but on a k-mesh and with its symmetry kept. That hardly changed the gap. DD-RSH-CAM's share of exact exchange falls from 100% at short range to 10% at long range, which is the inverse of the crystal's electronic permittivity, and is half way between at 0.4 Å.", "At each structure's end our DFT code searched for a lower electronic state, with the net spin free. The atoms were held in that search, so it can miss a state that is lower only once they have moved. For the states that count it found none more than 0.03 eV lower.", "With r²SCAN+rVV10, VASP also relaxed the states that are stable or nearly so in a larger supercell, of 96 atoms whose images lie 14.8 Å apart, and corrected them likewise. That changed their energies by −0.07 eV at +2, −0.09 eV at +1, −0.02 eV at 0 and +0.18 eV at −1. In that cell they and the perfect crystal were last relaxed with four k-points in place of one, which by itself changed their energies by up to 0.08 eV, except that a state with a trapped or a widely spread carrier kept one, and takes that change from a state without it. DD-RSH-CAM wasn't run in that cell, and its energies at those charges are given the same changes. Any other charge takes the change of the nearest one that was repeated.", "As the Fermi level rises through the gap, the defect's charge goes from +2 to 0. (+2/0) lies 0.84 eV above the valence-band top and 0.63 eV below the conduction-band bottom. It takes more than one electron at once (negative U), and there the charge +1 lies 0.19 eV higher. No negative state was found to be stable in the gap (though the crossing (0/−1) lies only 0.31 eV inside the conduction band).", "Counting from the valence-band top, the study from r²SCAN+rVV10's energies, in HSE06's gap of 1.4 eV, has (+2/0) at 0.83 eV. That puts (+2/0) 0.59 eV below HSE06's conduction-band bottom.", "At a charge of +2, it has 2 Al at 2.44 Å, where As had 4 Al at 2.51 Å (of which 2 Al are now 3.40 to 3.52 Å away), and lies 0.4 Å off the site, and 2 Al atoms have moved 0.7 Å away from the defect's site. At a charge of 0, it has 2 Al at 2.39 Å, where As had 4 Al at 2.51 Å (of which 2 Al are now 3.14 to 3.22 Å away), and lies 1.1 Å off the site.", "At a charge of −2 it can rearrange, but the best such structure that was found misses being stable by 0.46 eV where it comes nearest: it has 1 Al at 2.19 Å, where As had 4 Al at 2.51 Å (of which 3 Al are now 2.82 to 2.96 Å away), and lies 1.3 Å off the site, and 2 Al atoms have moved 0.8 to 1.1 Å off their sites.", "The defect's own relaxation in DD-RSH-CAM gained 0.00 eV at +2, 0.02 eV at +1, 0.01 eV at 0, 0.00 eV at −1 and 0.01 eV at −2.", "The following capture's numbers are only for information, and aren't settled, since one of its two states isn't counted as stable. At a charge of +1 the defect can capture an electron from the conduction-band bottom, which frees 0.82 eV. Its luminescence isn't settled, since in one parabola the forces would account for under half of the relaxation within the cell (as where a bond forms or breaks, or more rarely where one k-point sets the two states' unlike orientations apart in energy), so these numbers are only for information. The atoms then move, by 12.4 amu^½ Å in mass-weighted distance, and give 0.84 eV to phonons, which is more than that, so it gives off no light. The two states' parabolas cross 0.00 eV up, which is the classical barrier to capture without light. Any error in DD-RSH-CAM's gap passes into these energies. This capture is at the level (+1/0), 0.65 eV above the valence-band top and 0.82 eV below the conduction-band bottom. That isn't among the levels above, since the state at a charge of +1 misses being stable by 0.19 eV where it comes nearest. In that state, with one unpaired electron and 38% of the atoms' spin on one Al, it has 3 Al at 2.51 to 2.82 Å, where As had 4 Al at 2.51 Å (of which 1 Al is now 3.32 Å away), and lies 0.6 Å off the site."]}, "run_times": ["HSE06 single point, with a search for lower states, in our DFT code, 2 runs (48 atoms): 192 to 426 s each on 8 vCPUs (Intel Xeon).", "HSE06 relaxation, with a search for lower states, in our DFT code, 7 runs (48 atoms): 171 to 1,127 s each on 8 vCPUs (AMD EPYC, Intel Xeon).", "HSE06 band edges of the host in our DFT code, 2 runs (8 atoms): 25 to 30 s each on 16 vCPUs (Intel Xeon).", "HSE06 relaxation of the host's own cell in our DFT code (8 atoms): 12 s on 8 vCPUs (Intel Xeon).", "DD-RSH-CAM single point, with a search for lower states, in our DFT code, 2 runs (48 atoms): 334 to 364 s each on 8 vCPUs (Intel Xeon).", "DD-RSH-CAM relaxation, with a search for lower states, in our DFT code, 7 runs (48 atoms): 224 to 1,047 s each on 8 vCPUs (AMD EPYC, Intel Xeon).", "DD-RSH-CAM band edges of the host in our DFT code, 2 runs (8 atoms): 16 to 66 s each on 16 vCPUs (AMD EPYC, Intel Xeon).", "DD-RSH-CAM relaxation of the host's own cell in our DFT code (8 atoms): 22 s on 8 vCPUs (Intel Xeon).", "HSE06 single point of a reference in our DFT code, 2 runs (2 atoms): 5 to 54 s each on 8 vCPUs (AMD EPYC).", "r²SCAN+rVV10 single point, with a search for lower states, in our DFT code, 3 runs (48 atoms): 36 to 94 s each on 8 vCPUs (AMD EPYC, Intel Xeon).", "r²SCAN+rVV10 single point of a reference in our DFT code, 2 runs (2 atoms): 3 to 8 s each on 8 vCPUs (AMD EPYC, Intel Xeon).", "G₀W₀ of the host in our DFT code (8 atoms): 25 s on 16 vCPUs (Intel Xeon).", "G₀W₀ of a doped supercell in our DFT code, 2 runs (48 atoms): 49 to 161 s each on 16 vCPUs (AMD EPYC, Intel Xeon)."]}